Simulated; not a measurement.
{"formula": "Cu3Zn13", "space_group": "Amm2", "property": "orbital make-up of the electronic states", "method": {"name": "r²SCAN, with Löwdin's projections of the states", "program": "our DFT code", "known_error": "In our tests on 61 crystals, our DFT code and VASP agreed within 0.05 eV on a centre and 1 point on a share nine times in ten, but another choice of orbitals often changes a share by 10 to 60% of itself, and typically moves a centre by 0.1 eV, or by 0.3 for an early metal's d and 0.7 for a metal's p."}, "notes": ["Our DFT code projects the states on free atoms' orbitals, made orthogonal by Löwdin's method, and our own script averages over energy, so counts and shares are approximate.", "A shell's centre is the mean energy of the middle 80% of its filled states, over all its element's atoms, and its marks are the means around their 10% and 90% points. Its count includes its share of the bonds, so a formally empty shell has one too.", "In our tests against measurement (in arXiv:1505.05245 and arXiv:2007.11150), r²SCAN put the d states of Zn and Cd 1.6 to 3.2 eV too high.", "Energies are from the Fermi level, and states are counted down to −12 eV, or −17 for Zn 3d. A shell may have gaps between its marks, so its centre is a mean and needn't be a level. Weight in a distant band can pull a mark far out, and the centre too.", "Densities of states are of both spins, and are converged to about 5%, except beside narrow peaks and in dips. Those at the Fermi level are averaged over about 0.1 eV, so beside a steep edge they take in its tail."], "caution": "Some of these results are doubtful; see the notes after them.", "values": {"filled_shells": {"Cu 3d": {"electrons_per_atom": 9.8, "centre_eV": -3.43, "lower_mark_eV": -4.4, "upper_mark_eV": -2.6}, "Zn 3d": {"electrons_per_atom": 10.0, "centre_eV": -8.01, "lower_mark_eV": -8.7, "upper_mark_eV": -7.4}}, "states_at_the_fermi_level_per_eV_per_atom": 0.19, "mean_states_per_eV_per_atom_in_ranges_from_the_fermi_level": {"−1.5 to 0 eV": 0.25, "−0.3 to 0 eV": 0.21, "0 to 0.3 eV": 0.18, "0 to 1.5 eV": 0.2}, "shares_at_the_fermi_level_percent": {"Cu 3d": 5, "Zn 3d": 2, "the rest": 93}, "states_at_the_fermi_level_per_eV_per_atom_of_its_element": {"Cu 3d": 0.056, "Zn 3d": 0.005}}, "structure": {"cell": {"a": 5.409, "b": 8.452, "c": 9.37}, "sites": [["Cu", "2a", 0, 0, 0], ["Cu", "4c", 0.2454, 0, 0.2494], ["Zn", "2a", 0, 0, 0.4975], ["Zn", "2b", 0.5, 0, 0.0068], ["Zn", "2b", 0.5, 0, 0.4987], ["Zn", "4c", 0.249, 0, 0.756], ["Zn", "4d", 0, 0.2466, 0.3344], ["Zn", "4e", 0.5, 0.2428, 0.3316], ["Zn", "8f", 0.2459, 0.2443, 0.0854]], "relaxed_in": "r²SCAN", "starting_structure": "a calculated one from the Alexandria database"}, "ground_state": {"method": "r²SCAN", "program": "our DFT code", "energy_above_hull_meV_per_atom": 9, "magnetic_order": "none"}, "notes_on_the_results": {"notes": ["Within 1.5 eV of the Fermi level the density of states, per eV and atom and averaged over about 0.1 eV, is highest (0.32) at −1.40 eV. Within 1.5 eV of the Fermi level it is lowest (0.16) at +0.45 eV.", "The rest of the states lies in shells that aren't named, such as most elements' outer s, or in no orbital, as between the atoms. At the Fermi level it is so large that the named shells are a poor description. Most metals' empty p shells aren't projected on, so their neighbours' counts and shares take in part of that weight."]}, "run_times": {"this_property": ["Our DFT code, r²SCAN single point with density of states (16 atoms, 252 k-points, 1,452-point k-mesh for the density of states): 90 s on 16 vCPUs (AMD EPYC)."]}}